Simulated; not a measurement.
{"formula": "C6H10ClN3", "space_group": "C2/c", "property": "spin–orbit splittings at the band edges", "method": {"name": "r²SCAN with spin–orbit coupling", "program": "dft", "known_error": "In our tests on 11 semiconductors with no atom heavier than tellurium, r²SCAN's split-off energies were typically 5% under the measured ones (in Carrier and Wei, arXiv:cond-mat/0403409), while its gaps are usually too narrow, and its spin splittings have had only one test against measurement (Sakano et al., arXiv:1205.3005)."}, "notes": ["The bands, and so the gap, were made self-consistent with spin–orbit coupling, with no atom moved.", "The crystal has an inversion, which with time reversal keeps every level twofold, so no band's spins are split.", "The remaining notes are on the crystal's structure and ground state.", "In a crystal of molecules, the gap in r²SCAN+rVV10 was typically 35 to 45% narrower than by G₀W₀ in our tests."], "values": {"r²SCAN_gap_without_the_coupling_eV": 3.24, "r²SCAN_gap_with_the_coupling_eV": 3.24, "valence_top_at": "Γ", "conduction_bottom_at": "Γ", "valence_spin_splitting_meV": 0, "valence_spin_splitting_coefficient_α_eV_Å": 0, "conduction_spin_splitting_meV": 0, "conduction_spin_splitting_coefficient_α_eV_Å": 0}, "structure": {"cell": {"a": 16.096, "b": 8.464, "c": 11.738, "beta": 107.55}, "sites": [["C", "8f", 0.0882, 0.0554, 0.3756], ["C", "8f", 0.1449, 0.1205, 0.0546], ["C", "8f", 0.1612, 0.0126, 0.9729], ["C", "8f", 0.1915, 0.4645, 0.9408], ["C", "8f", 0.2089, 0.2991, 0.2325], ["C", "8f", 0.2148, 0.1843, 0.1401], ["H", "8f", 0.026, -0.0081, 0.8782], ["H", "8f", 0.0589, 0.4336, 0.8895], ["H", "8f", 0.0886, 0.184, 0.383], ["H", "8f", 0.079, 0.1563, 0.0475], ["H", "8f", 0.097, 0.0247, 0.2894], ["H", "8f", 0.1015, 0.4283, 0.5023], ["H", "8f", 0.1421, 0.3406, 0.2145], ["H", "8f", 0.1509, 0.323, 0.788], ["H", "8f", 0.2308, 0.2436, 0.3209], ["H", "8f", 0.2517, 0.3994, 0.2333], ["N", "8f", 0.1103, 0.4977, 0.4353], ["N", "8f", 0.2042, 0.36, 0.8595], ["N", "8f", 0.2415, 0.0292, 0.4755], ["Cl", "8f", 0.0618, 0.2811, 0.6312]], "relaxed_in": "r²SCAN+rVV10", "starting_structure": "a measured one from the Crystallography Open Database"}, "ground_state": {"method": "r²SCAN+rVV10", "program": "dft", "energy_above_hull_meV_per_atom": 127, "magnetic_order": "none"}, "notes_on_the_results": {"notes": ["Without the coupling, neither edge is a threefold level that lies clear of the other bands, so no split-off energy is given.", "The remaining notes are on the crystal's structure and ground state.", "Its volume ends 7% smaller than in the measured structure from which it began. The calculation leaves out thermal and zero-point expansion."]}, "run_times": {"this_property": ["r²SCAN single point, 2 runs (80 atoms): 13 s (15 k-points) and 17 s (72 k-points) on 16 vCPUs (Intel Xeon).", "r²SCAN single point with band energies, 2 runs (80 atoms, 15 k-points): 9 s (bands at 11 k-points) and 50 s (bands at 51 k-points) on 16 vCPUs.", "r²SCAN+SOC single point with band energies (80 atoms, 15 k-points, with a search for the band edges over many further k-points): 21 s on 16 vCPUs (AMD EPYC).", "Together these used 29 vCPU-minutes."]}}